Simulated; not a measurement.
{"formula": "BiCrO3", "space_group": "R3c", "property": "magnetic ground state among collinear orders", "method": {"name": "r²SCAN+U (U = 1 eV on Cr)", "program": "dft", "known_error": "On oxides and halides with a U in our tests, it told rightly whether a magnet has a net moment or is an antiferromagnet in 158 of 184, missed measured ordered moments by 0.3 μB on average, and gave an order to 10 of 11 that really have none. Its competing phases and elements may have used any of our builds. Put on one zero, their energies agreed within 0.13 meV per atom in nine of ten, but about one magnetic run in fifty ended in another state."}, "notes": ["The moments are spins alone, and a site's is that within a sphere whose radius is about 0.4 of its atom's shortest bond.", "The values with spin–orbit coupling rest on a further run, with no atom moved and the spins started along c. All the others leave it out.", "In our tests on oxides, the gap in r²SCAN with a U missed measured ones by 0.5 eV on average, and was about as often too wide as too narrow.", "With spin–orbit coupling a gap in r²SCAN+U is usually too narrow, so it needn't be nearer the real one than the gap without."], "caution": "Some of these results are doubtful; see the notes after them.", "values": {"magnetic_order": "antiferromagnetic", "kind_of_order_is_decided_in_this_method": true, "net_moment_μB_per_formula_unit": 0.0, "site_moments_μB": {"Cr": [2.4, -2.4]}, "with_spin_orbit": {"sizes_of_spin_moments_μB": {"Cr": 2.4}}, "without_it_on_the_same_k_points": {"sizes_of_spin_moments_μB": {"Cr": 2.4}}, "list_of_orders": [{"order": "the ground state's order (spins opposed in all of the Cr–Cr pairs at 3.91 Å)", "energy_meV_per_magnetic_atom": -13.7}, {"order": "spins opposed in 2/3 of the Cr–Cr pairs at 3.91 Å", "energy_meV_per_magnetic_atom": -9.8}, {"order": "spins opposed in half of the Cr–Cr pairs at 3.91 Å", "energy_meV_per_magnetic_atom": -7.7}, {"order": "spins opposed in 1/3 of the Cr–Cr pairs at 3.91 Å", "energy_meV_per_magnetic_atom": -4.5}, {"order": "parallel spins", "energy_meV_per_magnetic_atom": 0}]}, "measured": ["Measured on BiCrO3 (C2/c): saturation moment per atom 0.01 μB (in a saturating field, approximate weak net moment of antiferromagnet, below 120 K)."], "structure": {"cell": {"a": 5.522, "c": 13.591}, "sites": [["Bi", "6a", 0, 0, 0], ["Cr", "6a", 0, 0, 0.222], ["O", "18b", 0.1093, 0.3501, 0.295]], "relaxed_in": "r²SCAN+U (U = 1 eV on Cr)", "starting_structure": "a calculated one from the Alexandria database"}, "ground_state": {"method": "r²SCAN+U", "program": "dft", "energy_above_hull_meV_per_atom": 18}, "notes_on_the_results": {"notes": ["By their coarse meshes of k-points, the list's energies can be several meV off.", "Spins are opposed in all of the Cr–Cr pairs at 3.91 Å and in none at 5.52 Å. The spins form alternating (001) layers, 2.3 Å apart. The pairs that O bridges at over 140° are Cr–O–Cr at 3.91 Å (157°), all opposed.", "This is the lowest state found from seven collinear starts. The list's distances and energies, per Cr, are from rougher runs with fewer k-points, on the structure relaxed from parallel spins. With the two compared states relaxed and with the full k-points, this state lies 17.2 meV per Cr below parallel spins. The list leaves out the state without moments, which lies at +2909."]}}